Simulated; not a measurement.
{"formula": "Cs2TaI2Br4", "space_group": "I4/mmm", "property": "magnetic ordering temperature, exchange couplings and magnons", "method": {"name": "r²SCAN+rVV10 fit to collinear orders' energies, with a classical Monte Carlo", "program": "The DFT code and UppASD 6.0.2", "known_error": "On insulators in our tests, it came within a quarter of the measured ordering temperature for 8 of 17, and was mostly too high."}, "notes": ["These values belong to the calculated collinear order, which may well not be the real one, and another order would have others.", "The couplings are from the energies of collinear orders, with the relaxed crystal held. 10 runs were made, in cells of up to 36 atoms. The k-meshes have 16 to 36 points. The order's distortion, which is averaged out of the structure, is left out of these runs too. It lowers the calculated order, so the model can understate that order's stability and its ordering temperature.", "The Curie–Weiss temperature is much rougher than an ordering temperature, and can have the wrong sign where couplings compete.", "With the same couplings, quantum spins S would have mean-field and Curie–Weiss temperatures (S + 1)/S times as large as these classical ones.", "The values leave out spin–orbit coupling.", "The remaining notes are on the crystal's structure and ground state.", "Without a U, the gap in r²SCAN+rVV10 of a compound with moments on an open d shell can be several times too narrow.", "The magnetic orders were compared without spin–orbit coupling, which is strong on Ta, and can change which is lowest.", "r²SCAN+rVV10 can choose the wrong magnetic order, or give one to a crystal that really has none."], "caution": "Some of these results are doubtful; see the notes after them.", "structure": {"cell": {"a": 7.782, "c": 10.993}, "sites": [["Cs", "4d", 0, 0.5, 0.25], ["Ta", "2a", 0, 0, 0], ["I", "4e", 0, 0, 0.2557], ["Br", "8h", 0.2331, 0.2331, 0]], "relaxed_in": "r²SCAN+rVV10", "starting_structure": "a calculated one from the Alexandria database"}, "values": {"curie_temperature_K": null}, "ground_state": {"method": "r²SCAN+rVV10", "program": "dft", "energy_above_hull_meV_per_atom": 3, "magnetic_order": "ferromagnetic", "kind_of_order_is_decided_in_this_method": false}, "notes_on_the_results": {"notes": ["Those differ slightly, which adds to the error of any difference between the runs, and can by itself fail a check.", "The fit is too poor for any of the figures below to be given as a value. Such a misfit comes from couplings of more than two spins, from orbitals that are filled differently in different orders, or from longer couplings than could be fitted.", "They are fitted to E = −Σ J e·e over pairs of unit vectors, so a positive J favours parallel spins. There are 2 couplings, out to 7.8 Å, which take in those of longer bonds. The fit misses the energies by 17 meV per spin, where those energies span 84 meV per spin. The spins are Ta 1.0 μB, by the orders' net moments.", "The chief couplings in meV, each with the first atom's number of such neighbours: Ta–Ta −11.7 (4 at 7.78 Å), +7.7 (8 at 7.78 Å).", "All of one atom's couplings add up to: Ta +14.6 meV.", "Cooled in UppASD, the model ends in a spiral or canted state, 16 meV per spin below this order. That gain is 68.7% of the cooled state's energy. In that state the Ta–Ta pairs at 7.78 Å that are parallel in this order have a mean cosine of −0.33. The gain is under twice what the fit misses its own energies by, so it doesn't show which state is really lower.", "In a classical Monte Carlo (UppASD) the cooled state orders at 74 K, against 181 K in mean field. That state isn't the collinear order that was calculated. In one direction its order has next to no stiffness, since its layers or chains are hardly coupled or since couplings cancel, and a lone layer or chain of such spins never quite orders. So the Monte Carlo's figure is only an estimate: the temperature at which the order spreads across the finite sample that was simulated, or across one of its layers. Whether and where the real crystal orders would depend on its anisotropy and on quantum fluctuations, which are left out. The Curie–Weiss temperature is +57 K for these classical spins.", "The remaining notes are on the crystal's structure and ground state.", "The magnetic order is undecided, since the lowest states are too close to rank with confidence. The spins lie 7.8 Å or more apart and hardly couple, so they would be paramagnetic at all but the lowest temperatures.", "A distortion to a lower symmetry strains the crystal by up to 0.2% and shifts atoms by up to 0.02 Å, which is averaged out in the structure that is given."]}, "run_times": {"this_property": ["r²SCAN+rVV10 single point, 9 runs (spin-polarised): from 12 s (18 atoms, 32 k-points) to 64 s (36 atoms, 16 k-points) on 16 vCPUs (Intel Xeon), summing to 4.0 min.", "r²SCAN+rVV10 single point (18 atoms, 36 k-points, spin-polarised): 35 s on 16 vCPUs (Intel Xeon).", "UppASD, classical Heisenberg Monte Carlo temperature scan with the model's ground state (1 spin and 6 couplings per cell, supercells of some thousands of spins): 41 s on 16 vCPUs (Intel Xeon).", "Together these used 84 vCPU-minutes."]}}